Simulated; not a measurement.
{"material": "amorphous Si₆₇La₂₀Zr₁₃ oxynitride with 35% N", "nominal_atomic_percent": {"La": 7.64, "N": 21.63, "O": 40.16, "Si": 25.6, "Zr": 4.97}, "how_its_cells_were_made": "The learned potential PET-MAD-S 1.6 cooled 6 melts of about 100 atoms (starting temperature 3400 to 4300 K) at 76 to 95 K/ps, with its pressure corrected to DFT's, to 45% of their starting temperature, and then to 300 K in a few ps. VASP, in r²SCAN+rVV10 without spin, then relaxed each glass's atoms and volume at 0 K. Springs kept the hot anions from pairing. So fast a quench leaves more disorder than a real glass has, and the composition may really crystallise or unmix.", "cells": 6, "density": {"method": "The volume that VASP's r²SCAN+rVV10 gave after the learned potential's quench.", "known_error": "It was 4% from the measured density (root mean square) in 45 oxide glasses and dense films.", "g_per_cm3": 3.98}, "thermal_conductivity": {"method": "Calculated by the harmonic theory of Allen and Feldman, in r²SCAN+rVV10 without spin, by our plane-wave PAW DFT code. That relaxed each cell's atoms again at its volume, to 0.003 eV/Å, and found its force constants by perturbation theory, at 500 eV and Γ. They were interpolated to 4×4×4 wavevectors, with the long-ranged forces of the Born charges. A mode's diffusivity sums its couplings to the others by the heat flux, and we gave that sum's delta function a Gaussian's standard deviation of 1.4 to 1.5 meV, which is four spacings of the lower half of the modes. The modes have Bose–Einstein statistics, and the structure is frozen at every temperature. Anharmonicity, the long free paths of sound waves, any electrons' heat and a film's interfaces are left out.", "known_error": "It usually reads low, and it failed its check on films. For about 55 bulk oxide glasses at room temperature, it gave a median 0.8 of the measured value, and 0.65 to 1.1 for eight in ten. About a quarter of those were measured as diffusivities, which we multiplied by our own heat capacities. For 19 oxide and nitride films the median was 0.8 too, but that range was 0.5 to 1.6, and it predicted the changes between one laboratory's films no better than assuming none. In–Zn and In–Ga–Zn oxides read 0.45 to 0.75, and no oxide of Hf or Zr could be checked. Other temperatures are nearly unchecked, and the cold values can be much lower still, as Si₃N₄'s was at 100 K.", "numerical_tests": "In tests on three to fourteen oxide cells each, other k-points, a higher cutoff or HSE06 moved the value at 300 K by under 2%. Twice the atoms moved Al₂O₃'s by 2%, and SiO₂'s by −1 ± 8%. VASP's force constants, with our own sum, agreed within 3% in two cells.", "at_300_k_w_per_m_k": 0.766, "its_standard_error_over_the_cells": 0.02, "by_cell_at_300_k_w_per_m_k": {"1": 0.751, "2": 0.81, "3": 0.774, "4": 0.695, "5": 0.736, "6": 0.828}, "thermal_diffusivity_at_300_k_mm2_per_s": 0.381, "by_temperature_w_per_m_k": {"100 K": 0.362, "150 K": 0.512, "200 K": 0.623, "250 K": 0.704, "300 K": 0.766, "400 K": 0.849, "500 K": 0.9, "600 K": 0.933}}, "minimum_thermal_conductivity": {"method": "Cahill and Pohl's formula, for comparison, with the speeds of sound from Voigt's averages of VASP's r²SCAN+rVV10 elastic constants. For those a learned potential proposed how the ions follow a strain.", "known_error": "For about 75 oxides and nitrides, the value at 300 K was a median 1.0 times the measured one, and 0.7 to 1.6 for eight in ten. Such cells' Young's moduli average about a fifth under the measured ones, so the speeds are probably a tenth low.", "longitudinal_and_transverse_speeds_km_per_s": [5.9, 3.19], "at_300_k_w_per_m_k": 1.1, "at_high_temperature_w_per_m_k": 1.2}, "thermodynamics": {"method": "Our harmonic sums over the same r²SCAN+rVV10 modes of our DFT code, at constant volume.", "known_error": "They weren't checked against measurements. They leave out anharmonicity, expansion, the glass transition and the configurational entropy.", "heat_capacity_j_per_g_k": {"100 K": 0.189, "150 K": 0.291, "200 K": 0.377, "250 K": 0.447, "300 K": 0.504, "400 K": 0.588, "500 K": 0.642, "600 K": 0.678}, "vibrational_entropy_at_300_k_j_per_k_and_mole_of_atoms": 15.8, "zero_point_energy_mev_per_atom": 92.0}, "vibrations": {"method": "Our sums over the same harmonic r²SCAN+rVV10 modes and Allen–Feldman diffusivities of our DFT code, with the cells pooled. A participation ratio is 1 where all atoms share a mode's energy equally.", "known_error": "They weren't checked against measurements. In four cells of various glasses, VASP's wavenumbers agreed within about 5 cm⁻¹ (root mean square). So small a cell describes the lowest band poorly, and overstates a localised mode's participation ratio.", "columns": ["per cent of the modes", "their mean diffusivity in mm²/s", "per cent of the conductivity at 300 K", "their mean participation ratio at Γ", "per cent of the infrared intensity at Γ, by the Born charges of every cell"], "by_wavenumber_per_cm": {"0 to 100": [7.1, 0.606, 17.5, 0.14, 0.9], "100 to 200": [13.5, 0.472, 24.8, 0.32, 3.6], "200 to 300": [13.3, 0.401, 19.4, 0.42, 4.6], "300 to 400": [12.6, 0.358, 14.7, 0.42, 6.6], "400 to 500": [11.5, 0.339, 11.0, 0.42, 10.1], "500 to 600": [8.3, 0.269, 5.3, 0.36, 7.0], "600 to 700": [5.8, 0.201, 2.2, 0.25, 6.2], "700 to 800": [6.0, 0.159, 1.5, 0.22, 8.5], "800 to 900": [6.4, 0.149, 1.1, 0.16, 18.0], "900 to 1000": [7.3, 0.194, 1.3, 0.15, 19.2], "1000 to 1100": [5.5, 0.24, 0.9, 0.14, 10.4], "1100 to 1200": [2.4, 0.143, 0.2, 0.05, 4.1], "1200 to 1300": [0.3, 0.035, 0.0, 0.02, 0.5], "1300 to 1400": [0.1, 0.053, 0.0, 0.01, 0.2]}}, "dielectric_response": {"method": "Perturbation theory in r²SCAN+rVV10 by our DFT code, on a shifted 2×2×2 mesh, with the ions' part from the harmonic modes at Γ. One soft mode can dominate that part in a cell, so these are medians over every cell.", "known_error": "These weren't themselves checked against measurements. In 356 oxide cells both constants were a median 2% above those of a method in VASP, whose static constant erred by about 25% against measured oxides. That one was 1.6 to 1.8 times too high for five of nine films with much La or Zr, and only 0.4 to 0.6 of the four highest measured constants, those of Nb₂O₅, SrTa₂O₆, LaLuO₃ and a bismuth borate.", "electronic_dielectric_constant": 3.63, "static_dielectric_constant": 12.8, "mean_born_charges_e": {"La": 4.07, "N": -2.47, "O": -2.1, "Si": 3.28, "Zr": 4.57}}, "run_times": ["r²SCAN+rVV10 relaxation, perturbation theory with a field and Allen–Feldman sums in our DFT code, 6 runs (97 to 102 atoms): 438 to 586 s each on 16 vCPUs (AMD EPYC)."]}